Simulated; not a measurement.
{"formula": "LaPtCuAl2", "space_group": "P4/nmm", "property": "relaxed structure and formation energy", "method": {"name": "r²SCAN", "program": "dft", "known_error": "On alloys and other crystals with few anions or none in our tests, it missed measured formation enthalpies by 0.05 eV per atom and volumes by 1.5% on average. Its competing phases and elements may have used any of our builds. Put on one zero, their energies agreed within 0.13 meV per atom in nine of ten, but about one magnetic run in fifty ended in another state."}, "notes": ["A learned potential took the relaxation's first steps, and DFT finished it. No distortion of lower symmetry was looked for, except any that an order of spins or orbitals brings, so the crystal may be unstable against one.", "The values with spin–orbit coupling rest on a further run, with no atom moved. All the others leave it out.", "The hull is built from a list of measured and predicted phases of these elements, in the same method. Most of those were relaxed by a learned potential and then loosely by DFT, which in a few left the potential's cell as it was.", "In our tests the cohesive energies of 22 transition metals missed by 0.4 eV per atom on average, and a compound carries its elements' errors in proportion.", "The states at the Fermi level are averaged over about 0.1 eV.", "A label such as Al1 counts that element's sites, in the structure's order.", "The formation energy is relative to double hcp La, fcc Pt, fcc Cu and fcc Al.", "Our list of phases has no other structure of this formula, so none was compared."], "values": {"formation_energy_eV_per_atom": -0.825, "energy_above_hull_meV_per_atom": 22, "cohesive_energy_eV_per_atom": 4.96, "band_gap_eV": 0.0, "states_at_fermi_level_per_eV_per_atom": 0.72, "unenhanced_sommerfeld_coefficient_mJ_per_K2_per_mol_of_atoms": 1.71, "density_g_per_cm3": 7.81, "volume_Å3_per_atom": 19.2, "magnetic_order": "none", "formation_energy_with_spin_orbit_eV_per_atom": -0.825, "band_gap_with_spin_orbit_eV": 0.0, "states_at_fermi_level_with_spin_orbit_per_eV_per_atom": 0.64, "dimensions_of_bonding": 3, "is_polar": false, "nearest_neighbours_Å": {"Cu–Al": 2.49, "Pt–Al": 2.51, "La–Cu": 3.28}, "neighbours": {"La": "4 Cu at 3.28 Å, 8 Al (4 at 3.33 and 4 at 3.38 Å) and 4 Pt at 3.33 Å", "Pt": "5 Al (1 at 2.51 and 4 at 2.55 Å) and 4 La at 3.33 Å", "Cu": "4 Al at 2.49 Å, 4 Cu at 3.09 Å and 4 La at 3.28 Å", "Al1": "4 Pt at 2.55 Å, 4 Al at 3.09 Å and 4 La at 3.38 Å", "Al2": "4 Cu at 2.49 Å, 1 Pt at 2.51 Å and 4 La at 3.33 Å"}, "lowest_mixture_of_other_formulas": [{"formula": "La3Pt4Al4", "space_group": "Immm", "share_of_atoms": 0.478, "formation_energy_eV_per_atom": -1.185, "structure_is_from": "Alexandria"}, {"formula": "LaCu6Al5", "space_group": "Fddd", "share_of_atoms": 0.313, "formation_energy_eV_per_atom": -0.406, "structure_is_by_analogy": true}, {"formula": "La2Cu5Al5", "space_group": "Pmmm", "share_of_atoms": 0.104, "formation_energy_eV_per_atom": -0.451, "structure_is_from": "Alexandria"}, {"formula": "LaPtAl2", "space_group": "Cmcm", "share_of_atoms": 0.104, "formation_energy_eV_per_atom": -1.019, "structure_is_by_analogy": true}], "energy_above_that_mixture_meV_per_atom": 22}, "structure": {"origin_choice": 2, "cell": {"a": 4.365, "c": 10.077}, "sites": [["La", "2c", 0.25, 0.25, 0.2435], ["Pt", "2c", 0.25, 0.25, 0.6317], ["Cu", "2a", 0.75, 0.25, 0], ["Al", "2b", 0.75, 0.25, 0.5], ["Al", "2c", 0.25, 0.25, 0.8806]], "relaxed_in": "r²SCAN", "before_relaxation": {"source": "a calculated one from the Open Quantum Materials Database", "space_group": "P4/nmm", "origin_choice": 2, "cell": {"a": 4.369, "c": 10.107}, "sites": [["La", "2c", 0.25, 0.25, 0.2445], ["Pt", "2c", 0.25, 0.25, 0.6321], ["Cu", "2a", 0.75, 0.25, 0], ["Al", "2b", 0.75, 0.25, 0.5], ["Al", "2c", 0.25, 0.25, 0.8806]]}}, "notes_on_the_results": {"notes": ["No lower state came from starting with parallel or opposed spins."]}, "run_times": {"relaxation_and_ground_state": ["The learned potential PET-MAD, first guess at the structure, which DFT may not use (10 atoms): 11 s on 4 vCPUs (AMD EPYC).", "r²SCAN single point, 8 runs (10 atoms): from 8 s (196 k-points, light settings) to 19 s (192 k-points, spin-polarised, light settings) on 4 vCPUs (AMD EPYC), summing to 2.0 min.", "r²SCAN single point, 4 runs (20 atoms, spin-polarised, light settings): from 11 s (98 k-points) to 29 s (96 k-points) on 16 vCPUs (AMD EPYC), summing to 64 s.", "r²SCAN relaxation (10 atoms, 196 k-points, 6 steps): 24 s on 4 vCPUs (AMD EPYC).", "r²SCAN single point with band energies (10 atoms, 256 k-points, bands at 126 k-points): 8 s on 16 vCPUs (AMD EPYC).", "r²SCAN single point with density of states (10 atoms, 147 k-points, 1,176-point k-mesh for the density of states): 7 s on 16 vCPUs (AMD EPYC).", "r²SCAN+SOC single point with density of states (10 atoms, 147 k-points, 1,176-point k-mesh for the density of states): 24 s on 16 vCPUs (AMD EPYC).", "Together these used 38 vCPU-minutes."]}}